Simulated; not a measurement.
{"formula": "Rb2LiScCl6", "space_group": "Fm-3m", "property": "refractive index and optical absorption", "method": {"name": "r²SCAN+rVV10 by independent particles, moved to HSE06's gap, without excitons, local fields, phonons or spin–orbit coupling", "program": "dft", "known_error": "In our tests on 54 crystals with direct gaps over 1.2 eV, it missed the refractive index measured below the gap by 3% on average, while Abbe numbers were about a quarter too high, and absorption near the edge was often only half the measured."}, "notes": ["The onsets rest on HSE06's gap, which is too narrow in such halides, and leave out excitons, which lower a real edge and so take back part of that error. In our tests on five, that gap lay from 1.5 eV under the measured edge of absorption to 0.3 above it.", "The remaining notes are on the crystal's structure and ground state.", "The gap of a halide in r²SCAN+rVV10 is typically 25 to 35% too narrow, by our tests."], "values": {"refractive_index_at_long_wavelengths": 1.73, "electronic_permittivity": 2.99, "refractive_index_at_589_nm": 1.76, "abbe_number": 37, "onset_of_direct_absorption_at_1_per_μm_eV": 5.46, "onset_above_band_gap_eV": 0.11, "onset_of_direct_absorption_at_10_per_μm_eV": 5.72, "direct_absorption_at_589_nm_per_μm": 0, "efficiency_of_an_ideal_solar_cell_0.5_μm_thick_by_direct_absorption_percent": 0.0}, "structure": {"cell": {"a": 10.005}, "sites": [["Rb", "8c", 0.25, 0.25, 0.25], ["Li", "4a", 0, 0, 0], ["Sc", "4b", 0.5, 0.5, 0.5], ["Cl", "24e", 0.2526, 0, 0]], "relaxed_in": "r²SCAN+rVV10", "starting_structure": "a calculated one from the Materials Project"}, "ground_state": {"method": "r²SCAN+rVV10", "program": "dft", "energy_above_hull_meV_per_atom": 0, "magnetic_order": "none"}, "notes_on_the_results": {"notes": ["Every transition is moved up by 1.13 eV, which makes the least direct gap 5.35 eV, as in HSE06. That is also its band gap.", "The transition across r²SCAN+rVV10's least direct gap, at Γ, is forbidden or nearly so: its Kane energy 2|p|²/m is under 0.01 eV. The first transition at that point whose mean Kane energy is 1 eV or more lies 0.33 eV higher.", "Up to 12 eV, the mean ε₂, smoothed by 0.1 eV, has 5 peaks, of which the lowest in energy and the most prominent are 3.9 at 6.0 eV, 2.1 at 7.4 eV, 2.7 at 8.6 eV and 4.0 at 10.5 eV."]}, "run_times": {"this_property": ["HSE06 single point with band energies (10 atoms, 3×3×3 k-mesh, bands at 3 k-points): 7 s on 16 vCPUs (AMD EPYC).", "r²SCAN+rVV10 single point with independent-particle optics (10 atoms, 4×4×4 k-mesh, 88 bands, k·p interpolation between the k-points): 22 s on 4 vCPUs (AMD EPYC).", "r²SCAN+rVV10 single point with independent-particle optics (10 atoms, 4×4×4 k-mesh, 1 k-point for the optics, 29 empty bands): 11 s on 4 vCPUs (AMD EPYC).", "Together these used 4.1 vCPU-minutes."]}}